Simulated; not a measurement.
{"material": "WSTe on WSe₂", "family": "stacked monolayers of transition-metal dichalcogenides", "design": {"first": "WSe2", "second": "WSTe"}, "what": "The band offsets of one monolayer on another. The barrier for an electron is the second sheet's conduction edge less the first's, and for a hole the first's valence edge less the second's. Where a sheet's two faces are of different elements, the one named last faces the other sheet. A polar sheet's free structure may be given either way up. No sheet's stability was tested. Structures are Cartesian, in Å.", "method": "Each free sheet is relaxed in r²SCAN+rVV10 within its structure type, after a rough relaxation in PBEsol. Its band edges against the vacuum are HSE06's, with r²SCAN's shift by spin–orbit coupling. A slightly strained common cell, relaxed in r²SCAN+rVV10, adds the dipole that joining makes. It stands for a twisted or incommensurate stack, on which the spacing and binding depend. The sheets' mixing of states and screening of each other are left out, as are excitons, and an alloy is one ordered cell. All is in VASP, without spin polarisation.", "check_against_measurements": {"summary": "Five measured barriers for electrons, all between dichalcogenides of Mo, W or Pt, were missed by 0.07 eV on average, and the difference between two that share a sheet by 0.13 eV, against 0.29 for predicting no change. Three are differences of excitons' energies that neglect their binding, so are probably too small (Baranowski 2017, Catanzaro 2023, Zhao 2024), one is converted from a valence offset (Li 2021, with Goryca 2019's gaps), and the only one from tunnelling spectra was missed by 0.26 eV (Zhang 2025). No polar sheet, no sheet of Zr, Hf or Pd, and no gap or binding energy was checked.", "properties": {"barrier for electrons": {"bar": "missed, with only five measured junctions and four independent changes, where it asks for six of each (their error in a change was 0.13 eV, against 0.29 for predicting none)", "least_change_taken_as_resolved": "0.3 eV"}}, "failed": {"barrier for holes": "an error in a change of 1.12 eV, against a bar of 0.35 and 1.07 for predicting no change, mostly through three doubtful measurements among nine"}}, "first": {"name": "WSe2", "formula": "WSe2", "structure_type": "trigonal prisms, like MoS₂", "edges_against_the_facing_vacuum_eV": {"r2SCAN": {"valence": -5.308, "conduction": -3.622}, "HSE06": {"valence": -5.493, "conduction": -3.472}, "HSE06_with_spin_orbit_shift": {"valence": -5.248, "conduction": -3.527}}, "edges_in_this_cell's_zone": ["K", "K"], "gap_eV": 1.72, "least_direct_gap_eV": 1.72, "vacuum_rise_from_far_to_facing_side_eV": -0.0, "before_relaxing": {"symbols": ["Se", "W", "Se"], "cell": [[3.3667, 0.0, 0.0], [-1.68335, 2.915648, 0.0], [0.0, 0.0, 17.362545]], "positions": [[-0.0, 1.943765, 7.0], [0.0, 0.0, 8.681272], [-0.0, 1.943765, 10.362545]]}, "relaxed": {"symbols": ["Se", "W", "Se"], "cell": [[3.304491, 0.0, 0.0], [-1.652245, 2.861773, 0.0], [0.0, 0.0, 17.333978]], "positions": [[-0.0, 1.907849, 7.0], [-0.0, 0.0, 8.666989], [-0.0, 1.907849, 10.333978]]}}, "second": {"name": "WSTe", "formula": "WTeS", "structure_type": "trigonal prisms, like MoS₂", "edges_against_the_facing_vacuum_eV": {"r2SCAN": {"valence": -4.419, "conduction": -3.064}, "HSE06": {"valence": -4.64, "conduction": -2.903}, "HSE06_with_spin_orbit_shift": {"valence": -4.597, "conduction": -2.948}}, "edges_in_this_cell's_zone": ["0.06 Å⁻¹ from Γ", "K"], "gap_eV": 1.649, "least_direct_gap_eV": 1.746, "vacuum_rise_from_far_to_facing_side_eV": -1.481, "before_relaxing": {"symbols": ["S", "W", "Te"], "cell": [[3.1702, 0.0, 0.0], [-1.5851, 2.745474, 0.0], [0.0, 0.0, 17.635568]], "positions": [[0.0, 1.830316, 7.0], [0.0, 0.0, 8.583144], [0.0, 1.830316, 10.635568]]}, "relaxed": {"symbols": ["S", "W", "Te"], "cell": [[3.349885, 0.0, 0.0], [-1.674943, 2.901086, 0.0], [0.0, 0.0, 17.371237]], "positions": [[-0.0, 1.934057, 7.0], [-0.0, 0.0, 8.476005], [-0.0, 1.934057, 10.371237]]}}, "alignment": "type II, with electrons in WSe₂ and holes in WSTe, 1.15 eV apart", "barriers_from_first_into_second_eV": {"electron": 0.498, "hole": -0.569}, "stack": {"principal_strains": [[0.0069, 0.0069], [-0.0068, -0.0068]], "spacing_A": 3.745, "rigid_binding_meV_per_A2": 18.14, "rise_of_second_sheet_by_the_dipole_eV": -0.081, "before_relaxing": {"symbols": ["Se", "W", "Se", "Se", "W", "Se", "Se", "W", "Se", "Se", "W", "Se", "Se", "W", "Se", "Se", "W", "Se", "Se", "W", "Se", "S", "W", "Te", "S", "W", "Te", "S", "W", "Te", "S", "W", "Te", "S", "W", "Te", "S", "W", "Te", "S", "W", "Te"], "cell": [[8.803116, 0.0, 0.0], [4.401559, 7.623724, 0.0], [0.0, 0.0, 24.134215]], "positions": [[8.803117, 5.082482, 7.0], [7.545529, 6.53462, 8.666989], [8.803117, 5.082482, 10.333978], [3.143971, 3.993379, 7.0], [10.689499, 5.445517, 8.666989], [3.143971, 3.993379, 10.333978], [6.287941, 2.904276, 7.0], [5.030353, 4.356414, 8.666989], [6.287941, 2.904276, 10.333978], [9.431911, 1.815172, 7.0], [8.174323, 3.26731, 8.666989], [9.431911, 1.815172, 10.333978], [3.772765, 0.726069, 7.0], [2.515176, 2.178207, 8.666989], [3.772765, 0.726069, 10.333978], [11.318294, 7.260689, 7.0], [5.659146, 1.089103, 8.666989], [11.318294, 7.260689, 10.333978], [5.659147, 6.171586, 7.0], [0.0, 0.0, 8.666989], [5.659147, 6.171586, 10.333978], [9.113117, 5.252483, 17.134215], [10.370705, 6.70462, 15.65821], [9.113117, 5.252483, 13.762978], [8.484322, 1.985173, 17.134215], [9.741911, 3.43731, 15.65821], [8.484322, 1.985173, 13.762978], [5.969147, 4.16338, 17.134215], [7.226735, 5.615517, 15.65821], [5.969147, 4.16338, 13.762978], [5.340352, 0.896069, 17.134215], [6.59794, 2.348207, 15.65821], [5.340352, 0.896069, 13.762978], [2.825176, 3.074276, 17.134215], [4.082765, 4.526414, 15.65821], [2.825176, 3.074276, 13.762978], [6.597941, 7.43069, 17.134215], [3.45397, 1.259103, 15.65821], [6.597941, 7.43069, 13.762978], [12.257087, 6.341586, 17.134215], [0.31, 0.17, 15.65821], [12.257087, 6.341586, 13.762978]]}, "relaxed": {"symbols": ["Se", "W", "Se", "Se", "W", "Se", "Se", "W", "Se", "Se", "W", "Se", "Se", "W", "Se", "Se", "W", "Se", "Se", "W", "Se", "S", "W", "Te", "S", "W", "Te", "S", "W", "Te", "S", "W", "Te", "S", "W", "Te", "S", "W", "Te", "S", "W", "Te"], "cell": [[8.803116, 0.0, 0.0], [4.401559, 7.623724, 0.0], [0.0, 0.0, 24.455599]], "positions": [[8.803056, 5.082487, 7.0], [7.544227, 6.534908, 8.660024], [8.801292, 5.081464, 10.31258], [3.143733, 3.993616, 7.001071], [10.689475, 5.446654, 8.659529], [3.145437, 3.996018, 10.31867], [6.288231, 2.904516, 7.001261], [5.030667, 4.356449, 8.660499], [6.288527, 2.901166, 10.321312], [9.432029, 1.815192, 7.000809], [8.174728, 3.265983, 8.659371], [9.435298, 1.81506, 10.318146], [3.77267, 0.725784, 7.001325], [2.516013, 2.178284, 8.66008], [3.772441, 0.727213, 10.32218], [11.318216, 7.260613, 7.000993], [5.658978, 1.089246, 8.660151], [11.315575, 7.262628, 10.320724], [5.659154, 6.171513, 7.001028], [-0.000113, -0.000294, 8.660215], [5.658456, 6.170265, 10.321239], [9.113873, 5.252664, 17.454469], [10.37163, 6.705202, 15.970398], [9.115257, 5.253567, 14.068882], [8.484156, 1.985023, 17.453903], [9.742018, 3.436685, 15.970937], [8.480831, 1.986365, 14.06504], [5.968681, 4.163898, 17.455088], [7.226286, 5.615792, 15.970432], [5.968405, 4.16478, 14.062695], [5.340601, 0.895636, 17.453837], [6.597189, 2.348993, 15.970119], [5.341422, 0.896798, 14.060934], [2.825192, 3.075021, 17.454133], [4.082506, 4.525935, 15.969468], [2.824164, 3.070489, 14.064469], [6.597683, 7.43026, 17.455599], [3.454004, 1.258174, 15.971062], [6.598848, 7.43174, 14.062495], [12.257502, 6.341478, 17.453854], [0.310397, 0.169799, 15.970183], [12.257893, 6.339896, 14.063144]]}}, "run_times": ["r²SCAN+rVV10 relaxation of a free sheet in VASP, on 10×10 k-points, 2 runs (3 atoms): 247 to 314 s each on 16 vCPUs (Intel Xeon).", "r²SCAN and HSE06 bands of a free sheet in VASP, on 18×18 k-points, 2 runs (3 atoms): 209 to 421 s each on 16 vCPUs (AMD EPYC, Intel Xeon).", "r²SCAN bands of a free sheet with spin–orbit coupling in VASP, on 36×36 k-points, 2 runs (3 atoms): 406 to 575 s each on 16 vCPUs (AMD EPYC, Intel Xeon).", "r²SCAN+rVV10 search for the stack's spacing in VASP, on 3×3 k-points (42 atoms): 2,126 s on 16 vCPUs (AMD EPYC).", "r²SCAN+rVV10 relaxation of the stack in VASP, on 3×3 k-points (42 atoms): 1,163 s on 16 vCPUs (AMD EPYC).", "r²SCAN+rVV10 energy and dipole of the stack in VASP, on 3×3 k-points (42 atoms): 638 s on 16 vCPUs (AMD EPYC).", "r²SCAN+rVV10 energy and dipole of the stack's lower sheet in VASP, on 3×3 k-points (21 atoms): 455 s on 16 vCPUs (AMD EPYC).", "r²SCAN+rVV10 energy and dipole of the stack's upper sheet in VASP, on 3×3 k-points (21 atoms): 521 s on 16 vCPUs (AMD EPYC)."]}